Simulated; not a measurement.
{"material": "amorphous Sb₄₆Ge₂₀Se₃₄", "family": "selector and phase-change alloys", "design": {"base": "Sb", "second": "Ge", "second_percent": 20, "third": "Se", "third_percent": 34, "fourth": null, "fourth_percent": 0}, "nominal_atomic_percent": {"Ge": 20.0, "Sb": 46.0, "Se": 34.0}, "method": "One cell of this glass, which learned potentials quenched from the melt and DFT then relaxed. One cell's values scatter about the glass's. The melts were cooled under a load, which was chosen to bring six trial glasses near their measured densities. So fast a quench leaves more disorder than a real glass has, and the composition may really crystallise or unmix. VASP then calculated the cells in r²SCAN+rVV10 at one k-point, without spin. A cell counts as relaxed if no force is over 0.15 eV/Å. A learned potential proposes how the ions follow a strain or a field, and directions in which it slides are pinned. That can leave one cell's modulus a fifth too high. The moduli are Voigt's averages, an upper bound. Neighbours are counted within 0.4 Å of the sum of their covalent radii but not across four-membered rings, and their means are over the atoms. The mean bond length averages each kind of bond's median. The formation energy is from the elements' crystals and molecules, whose runs had their own cutoff and k-meshes, with no correction. The electrons' responses are plain r²SCAN's. The spectrum is of independent electrons on a finer mesh, with the empty bands raised by HSE06's shift. Tauc's line is fitted where α is 100,000 to 400,000 per cm. The index is at 1550 nm, from that spectrum alone. The index leaves out the defects' absorption, below the Tauc gap or under 0.25 eV in r²SCAN. A nearly gapless cell's index can be a fifth from the others'.", "check_against_measurements": {"summary": "Against measurements on chalcogenide films and glasses, this method's mean error, and its root-mean-square error in a change, were: density 3% low and 4% (32 cases, and 1 with no value); Young's modulus 14% low and 20% (32 cases); index 7% high and 11% (18 cases); dielectric constant κ 4% high and 24% (8 cases, and 2 with no value); Tauc gap 22% low and 29% (27 cases). Over amorphous materials of all sorts, they were 1% high and 2% for 50 bond lengths, and 1% high and 13% for 53 coordination numbers. Between like materials the Tauc gap did no better than predicting no change. There were too few cases to judge dielectric constant κ. No formation energy or thermal conductivity was compared.", "properties": {"density": {"bar": "met", "least_change_taken_as_resolved": "10%"}, "Young's modulus": {"bar": "missed, with an error in a change of 20%, against a bar of 13% and 44% for predicting no change", "least_change_taken_as_resolved": "22%"}, "refractive index": {"bar": "missed, with an error in a change of 11%, against a bar of 3.5% and 22% for predicting no change", "least_change_taken_as_resolved": "13%"}, "mean bond length": {"bar": "missed, with an error in a change of 2.7% among films, against a bar of 2% and 22% for predicting no change", "least_change_taken_as_resolved": "4%"}, "mean coordination number": {"bar": "missed, with an error in a change of 13% (15% among films), against a bar of 10% and 69% for predicting no change", "least_change_taken_as_resolved": "17%"}}, "failed": {"Tauc gap, between like materials": "an error in a change of 29%, against a bar of 9% and 24% for predicting no change"}}, "atoms_in_the_cell": {"Ge": 20, "Sb": 46, "Se": 34}, "density_g_per_cm3": 5.428, "youngs_modulus_gpa": 30.763, "mean_coordination": 2.98, "mean_bond_length_angstrom": 2.672, "formation_energy_ev_per_atom": -0.035, "refractive_index": 4.709, "tauc_gap_ev": 0.562, "bulk_modulus_gpa": 19.749, "shear_modulus_gpa": 12.401, "hse06_gap_between_levels_at_gamma_ev": 0.66, "failures": ["It gave no response to a field. The electrons didn't reach self-consistency."], "structure_from_the_learned_potential": {"cubic_cell_side_angstrom": 14.269, "positions_angstrom": {"Ge": [[4.576, 4.57, 14.157], [12.423, 1.603, 5.661], [7.411, 6.011, 12.121], [6.082, 8.177, 12.162], [10.767, 9.053, 6.319], [12.881, 5.744, 4.508], [8.636, 8.808, 7.721], [11.957, 4.234, 0.67], [8.868, 2.709, 6.848], [0.874, 6.808, 1.09], [6.314, 10.18, 13.578], [8.348, 4.55, 14.09], [7.571, 6.581, 8.131], [12.27, 9.364, 9.207], [6.552, 2.034, 12.031], [6.606, 2.01, 1.616], [6.611, 5.065, 6.315], [13.043, 5.952, 2.003], [0.852, 7.184, 9.262], [2.997, 5.117, 7.045]], "Sb": [[9.569, 7.359, 2.935], [4.455, 13.07, 0.865], [13.184, 4.013, 6.568], [0.091, 13.081, 1.88], [4.445, 12.127, 4.639], [6.571, 14.03, 4.928], [3.252, 12.299, 7.206], [7.329, 2.382, 9.066], [3.153, 4.242, 2.963], [10.003, 0.721, 2.904], [10.809, 8.154, 11.084], [2.643, 10.147, 13.039], [1.361, 10.599, 2.73], [13.632, 4.367, 11.672], [1.598, 3.594, 5.345], [5.229, 10.707, 8.692], [0.852, 1.412, 9.174], [3.166, 12.849, 10.87], [8.399, 9.546, 10.338], [7.324, 10.378, 2.721], [8.809, 10.265, 0.211], [0.346, 9.329, 0.331], [8.463, 12.933, 13.345], [11.788, 10.491, 12.528], [3.964, 7.642, 6.632], [5.348, 0.427, 7.946], [13.386, 9.951, 4.471], [1.651, 4.977, 13.496], [6.617, 9.862, 6.3], [8.216, 12.231, 6.511], [2.379, 14.214, 13.333], [0.461, 7.539, 5.342], [2.073, 0.941, 6.519], [4.342, 10.179, 1.139], [11.739, 11.811, 1.715], [7.35, 13.193, 2.28], [9.945, 11.97, 10.847], [14.139, 13.866, 5.167], [13.159, 1.826, 0.638], [11.217, 2.657, 9.846], [14.186, 11.496, 6.818], [1.655, 2.697, 0.968], [14.18, 10.203, 10.87], [3.478, 7.617, 11.954], [3.065, 14.23, 3.135], [11.37, 11.377, 7.744]], "Se": [[9.324, 0.876, 9.805], [14.258, 7.578, 11.467], [4.919, 3.672, 7.348], [2.346, 8.926, 8.876], [6.549, 4.588, 1.488], [5.011, 1.775, 14.013], [13.135, 7.474, 7.845], [10.995, 12.845, 4.01], [13.592, 1.859, 12.255], [8.672, 5.575, 10.098], [6.059, 12.112, 12.227], [3.951, 1.004, 10.088], [2.164, 6.972, 3.11], [12.591, 0.895, 8.548], [0.218, 12.789, 13.551], [5.561, 6.46, 4.771], [7.937, 3.691, 4.91], [8.687, 2.39, 13.226], [9.826, 4.415, 1.736], [10.107, 0.837, 6.002], [10.598, 6.254, 5.03], [11.725, 7.904, 1.612], [7.0, 12.782, 8.855], [10.831, 13.947, 0.471], [12.12, 2.34, 3.324], [4.796, 7.153, 14.235], [11.495, 5.216, 12.837], [10.563, 4.223, 7.726], [5.571, 4.457, 11.815], [5.364, 7.182, 8.83], [4.783, 1.97, 3.464], [9.664, 9.774, 4.13], [0.736, 13.155, 9.852], [1.85, 5.015, 9.182]]}}, "structure_relaxed_by_dft": {"cubic_cell_side_angstrom": 14.389, "positions_angstrom": {"Ge": [[4.533, 4.495, 14.29], [12.534, 1.742, 5.573], [7.341, 5.956, 12.231], [6.045, 8.078, 12.382], [10.896, 9.14, 6.435], [12.976, 5.875, 4.532], [8.776, 8.847, 7.854], [11.972, 4.319, 0.711], [9.02, 2.723, 6.955], [0.796, 6.879, 1.105], [6.321, 10.111, 13.745], [8.308, 4.594, 14.214], [7.626, 6.642, 8.265], [12.411, 9.556, 9.264], [6.719, 1.965, 12.144], [6.656, 1.955, 1.724], [6.669, 5.133, 6.474], [13.077, 6.028, 2.052], [0.849, 7.33, 9.285], [3.066, 5.265, 7.15]], "Sb": [[9.612, 7.45, 3.024], [4.545, 13.109, 0.644], [13.336, 4.129, 6.561], [0.075, 13.21, 1.755], [4.554, 12.188, 4.683], [6.693, 14.07, 5.017], [3.423, 12.411, 7.325], [7.493, 2.196, 9.094], [3.08, 4.162, 2.986], [9.946, 0.61, 2.893], [10.968, 8.197, 11.092], [2.712, 10.161, 13.212], [1.344, 10.718, 2.701], [13.766, 4.47, 11.853], [1.636, 3.669, 5.469], [5.407, 10.795, 8.681], [0.897, 1.531, 9.361], [3.128, 12.895, 10.889], [8.484, 9.542, 10.492], [7.557, 10.404, 2.791], [8.838, 10.307, 0.156], [0.353, 9.432, 0.309], [8.378, 12.913, 13.276], [11.87, 10.515, 12.609], [4.032, 7.802, 6.714], [5.228, 0.399, 7.928], [13.48, 10.108, 4.402], [1.603, 4.985, 13.702], [6.83, 9.907, 6.346], [8.336, 12.33, 6.636], [2.416, 14.301, 13.338], [0.457, 7.691, 5.323], [2.113, 1.071, 6.689], [4.336, 10.246, 1.193], [11.806, 12.003, 1.668], [7.498, 13.198, 2.434], [9.988, 12.008, 10.928], [14.345, 14.138, 5.203], [13.12, 1.873, 0.709], [11.389, 2.856, 9.997], [14.316, 11.64, 6.732], [1.499, 2.696, 1.044], [14.303, 10.343, 10.978], [3.425, 7.545, 12.121], [3.173, 14.139, 3.01], [11.533, 11.534, 7.7]], "Se": [[9.593, 0.952, 9.974], [14.385, 7.722, 11.508], [4.943, 3.786, 7.524], [2.374, 9.04, 8.904], [6.539, 4.539, 1.488], [5.242, 1.594, 14.126], [13.263, 7.651, 7.839], [11.284, 13.06, 4.027], [13.549, 1.963, 12.438], [8.673, 5.583, 10.252], [6.12, 11.872, 12.137], [4.096, 0.857, 10.259], [2.134, 6.986, 3.11], [12.804, 1.142, 8.615], [0.221, 12.876, 13.567], [5.681, 6.577, 4.92], [7.966, 3.716, 5.074], [8.86, 2.543, 13.229], [9.807, 4.599, 1.706], [10.296, 0.88, 6.117], [10.661, 6.214, 5.033], [11.739, 7.973, 1.653], [7.056, 12.98, 8.907], [10.784, 14.094, 0.434], [12.023, 2.453, 3.337], [4.734, 7.04, 14.385], [11.671, 5.424, 13.02], [10.666, 4.309, 7.833], [5.552, 4.36, 11.945], [5.418, 7.356, 8.935], [4.741, 1.882, 3.45], [9.864, 9.905, 4.148], [0.711, 13.375, 9.892], [1.84, 5.144, 9.239]]}}, "run_times": ["melt and quench on a learned NEP in LAMMPS, and an anneal on PET-MAD-S 1.6, 6 runs (100 atoms): 1,140 to 1,187 s each on 4 vCPUs (AMD EPYC).", "r²SCAN+rVV10 relaxation in VASP, 6 runs (100 atoms): 385 to 943 s each on 16 vCPUs (AMD EPYC, Intel Xeon).", "r²SCAN response to a field in VASP (100 atoms): 2,018 s on 16 vCPUs (Intel Xeon).", "r²SCAN+rVV10 force constants in VASP (100 atoms): 485 s on 16 vCPUs (AMD EPYC).", "r²SCAN+rVV10 elastic constants in VASP, 6 runs (100 atoms): 696 to 1,410 s each on 16 vCPUs (AMD EPYC, Intel Xeon).", "HSE06 levels in VASP, 4 runs (100 atoms): 170 to 268 s each on 16 vCPUs (AMD EPYC, Intel Xeon).", "r²SCAN optical spectrum in VASP, 4 runs (100 atoms): 399 to 824 s each on 16 vCPUs (AMD EPYC, Intel Xeon).", "r²SCAN response to a field in VASP, with no result, 3 runs: 98 to 4,379 s each on 16 vCPUs (AMD EPYC, Intel Xeon)."]}